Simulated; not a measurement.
{"material": "amorphous SiO₂/largely crystalline HfO₂ with an oxide layer of 75% Po and 25% In", "family": "dipole layers between amorphous silica and largely crystalline hafnia", "design": {"dopant": "Po", "codopant": "In", "share": 25}, "added_cations_1e14_per_cm2": {"In": 1.81, "Po": 5.44}, "method": "Learned potentials made this structure. NEP89 quenched the two films, and PET-MAD relaxed them, and then, with every mass set to 25 u, melted the middle of the stack at 5000 K, held it at 3200 K for 4.5 ps, cooled it to 1400 K in 9 ps and then to 100 K, and relaxed it. r²SCAN at 500 eV (PAW, Γ point, dipole correction) then relaxed it for up to 12 steps, towards 0.12 eV/Å. Atoms tagged 0 stayed where the potentials put them, and those tagged 2 moved as one body. The undoped stacks' and crystalline oxides' values were calculated beforehand in the DFT code, with the same PAW files. A threshold shift is the vacuum step of a blank, which is the same stack with a layer of HfO₂, less this stack's.", "check_against_measurements": "This method missed its check: for six elements, differences between mean shifts were 0.32 V off, where 0.25 was allowed and predicting no change gives 0.44. That supports a large change's direction, and not its size. The other quantities are unchecked. No measured shift was compared for In. No measured shift was compared for Po.", "limits": "There is no silicon channel, gate metal or fixed charge, and the layer was put at the interface by hand. The potentials have no explicit long-range electrostatics. PET-MAD's energies favour large dipoles more than r²SCAN's do, so it probably exaggerates differences between layers. The slab's free faces can set its gap. The melt's height is fixed by an assumed volume for each oxide, which the added thickness mostly repeats.", "note": "This is one small glass. Its step scatters from glass to glass by 0.6 to 1.2 V, depending on the layer, so only the mean of many is a prediction. A state's shares are as the DFT code divides it among the atoms, and another division would give other shares.", "zero_of_the_shifts": "The blank only adds HfO₂ to HfO₂, which should shift nothing, yet its vacuum step lies 0.26 ± 0.05 V from that of the stack with no layer, for an unknown cause. So the zero of these shifts is unsure by about that much, and those from the blank were mostly more negative than the measured ones.", "threshold_shift_of_all_cells_V": {"mean": -0.716, "standard_error": 0.068, "cells": 125, "mean_from_the_stack_with_no_layer": -0.455}, "r2SCAN": {"vacuum_step_hafnia_less_silica_eV": -1.556, "slab_gap_eV": 3.498, "highest_filled_state_shares": {"O": 0.95, "Si": 0.03, "Hf": 0.0, "Po": 0.02, "In": 0.0}, "lowest_empty_state_shares": {"O": 0.46, "Si": 0.02, "Hf": 0.06, "Po": 0.45, "In": 0.01}, "threshold_shift_V": 0.218, "largest_force_left_eV_per_angstrom": 0.064, "dopants": {"In": {"effective_coordination_number": 4.68, "oxygen_bond_angstrom": 2.098, "share_of_its_oxygens_on_Si": 0.6, "share_of_its_oxygens_on_Hf": 0.5}, "Po": {"effective_coordination_number": 3.88, "oxygen_bond_angstrom": 2.098, "share_of_its_oxygens_on_Si": 0.58, "share_of_its_oxygens_on_Hf": 0.42}}, "Si_O_Si_bridges": 39, "oxygens_on_one_Si": 20, "O_O_bonds": 0}, "structure_from_the_learned_potentials": {"cell_angstrom": [10.5, 10.5, 30.0], "elements": "O Si O O O O Si O O O Si O O O Si O O Si O Si O Si O O O Si O Si Si O Si Si O O O O Si O O O O O Si O O O O O Si Si Si Si O O O O O O O O Si O O Si Si Si O O Si O Si O Hf O O O Hf Hf Hf O O O Hf Hf O O O Hf Hf O O Hf O O O O Hf O O Hf Hf Hf O O O O O O Hf O Hf O O O O O Hf O Hf Hf O Hf O Hf O O O O O O Hf O Hf O O O O O Hf Hf O O O O O O Po Po Po O Po O O O O O In O O O O In O Po Po O O", "tags": "10101111011001011011101010001011110111000010000100101010010000010110110022222221112212211212111112211222112221112121212121212121221122121211121111111111111111111111111", "positions_angstrom": [[5.284, 5.364, 10.126], [9.276, 6.598, 9.028], [0.404, 9.699, 13.71], [2.996, 5.014, 5.31], [3.538, 10.02, 16.514], [9.29, 1.283, 13.387], [8.013, 6.093, 11.989], [5.866, 10.192, 15.313], [1.563, 6.036, 7.042], [8.614, 6.175, 10.452], [9.648, 0.023, 14.391], [9.256, 2.443, 7.595], [2.486, 1.594, 9.035], [5.263, 9.321, 12.435], [8.118, 1.306, 7.484], [9.823, 10.356, 11.2], [3.715, 6.297, 15.665], [5.619, 5.34, 8.582], [7.569, 1.172, 11.453], [3.55, 0.654, 9.994], [4.004, 5.111, 12.137], [3.418, 9.474, 7.565], [10.132, 0.648, 15.805], [8.483, 7.932, 8.509], [2.11, 2.943, 11.213], [4.455, 5.193, 6.013], [5.246, 6.572, 5.651], [1.819, 4.564, 6.378], [3.777, 9.789, 12.673], [4.248, 5.209, 7.671], [10.37, 1.023, 17.356], [0.698, 3.428, 10.522], [6.718, 5.158, 12.298], [1.552, 8.064, 16.864], [0.328, 7.123, 8.974], [0.539, 4.949, 11.082], [9.162, 1.226, 11.732], [9.182, 5.274, 12.886], [0.644, 3.569, 8.882], [4.739, 2.2, 7.728], [10.146, 8.079, 6.6], [4.772, 8.794, 6.989], [0.439, 4.144, 16.716], [6.522, 4.073, 8.062], [7.016, 1.912, 6.45], [3.622, 9.763, 9.167], [6.17, 6.789, 8.109], [5.059, 1.142, 10.257], [5.922, 2.996, 6.971], [5.887, 7.631, 6.736], [6.578, 1.74, 10.277], [8.675, 8.676, 7.084], [1.403, 5.209, 13.571], [8.685, 10.321, 7.132], [9.961, 2.492, 11.061], [0.257, 4.085, 6.275], [2.465, 3.141, 6.899], [7.814, 7.576, 12.486], [2.119, 8.528, 7.418], [7.323, 1.287, 8.899], [10.026, 3.853, 7.728], [3.101, 0.407, 6.832], [5.366, 3.873, 5.711], [5.534, 4.363, 11.454], [0.922, 7.451, 7.48], [4.375, 0.35, 15.407], [6.486, 3.307, 10.537], [9.201, 5.213, 8.129], [0.236, 5.624, 12.511], [3.0, 0.193, 11.476], [3.167, 1.871, 7.58], [7.318, 8.254, 6.246], [9.629, 2.434, 23.16], [8.274, 9.438, 24.62], [3.023, 5.934, 24.63], [8.273, 5.934, 24.622], [9.641, 5.933, 23.153], [6.972, 4.182, 24.259], [9.641, 9.435, 23.151], [9.429, 5.796, 20.97], [7.032, 6.385, 20.314], [0.502, 5.858, 16.034], [1.727, 7.684, 24.26], [6.978, 7.685, 24.251], [0.258, 7.638, 19.708], [8.215, 0.698, 22.67], [5.824, 2.436, 24.688], [4.168, 4.243, 20.003], [8.666, 7.739, 20.266], [2.965, 4.176, 22.679], [8.255, 3.744, 18.791], [1.719, 0.686, 24.267], [1.682, 5.452, 20.647], [6.544, 7.672, 15.6], [8.575, 7.703, 18.215], [5.555, 8.112, 17.859], [2.586, 9.381, 18.122], [0.571, 2.434, 24.69], [5.494, 4.182, 22.875], [5.667, 0.134, 20.054], [6.742, 2.526, 18.33], [4.389, 5.934, 23.158], [0.245, 4.182, 22.877], [5.833, 5.939, 24.68], [0.753, 1.773, 20.265], [0.338, 2.576, 17.476], [2.978, 7.686, 22.676], [5.493, 0.688, 22.875], [4.377, 2.436, 23.167], [2.054, 3.902, 16.287], [2.472, 0.901, 20.67], [4.313, 6.035, 21.062], [5.834, 9.433, 24.681], [8.388, 9.582, 14.72], [5.504, 7.686, 22.864], [3.698, 0.396, 19.129], [6.972, 0.687, 24.259], [6.07, 3.727, 20.103], [4.388, 9.436, 23.159], [5.389, 6.324, 16.708], [3.015, 2.437, 24.648], [1.985, 7.472, 20.725], [8.216, 4.175, 22.671], [7.846, 4.476, 20.58], [0.582, 5.938, 24.684], [1.854, 9.55, 20.536], [3.023, 9.437, 24.632], [4.116, 2.258, 21.035], [0.245, 0.689, 22.876], [2.964, 0.698, 22.681], [5.32, 7.434, 19.892], [4.902, 5.758, 18.58], [1.72, 4.181, 24.266], [8.266, 2.436, 24.639], [3.224, 7.749, 19.205], [0.256, 7.685, 22.867], [7.39, 2.231, 16.412], [8.229, 7.686, 22.666], [9.201, 0.939, 20.34], [0.595, 3.973, 19.986], [9.397, 9.553, 21.022], [0.581, 9.432, 24.683], [2.438, 3.438, 19.214], [6.86, 8.983, 19.998], [4.575, 9.254, 21.064], [2.718, 8.553, 12.845], [7.047, 9.303, 16.92], [3.012, 2.355, 17.326], [1.923, 6.983, 15.024], [9.367, 2.902, 21.024], [0.876, 9.039, 11.813], [9.646, 3.897, 15.704], [1.074, 0.127, 17.946], [3.648, 0.254, 13.969], [9.102, 0.778, 18.346], [0.228, 7.246, 12.506], [6.742, 8.732, 13.698], [6.08, 0.477, 18.091], [7.226, 1.427, 20.148], [5.017, 2.971, 12.406], [4.343, 1.952, 15.714], [10.442, 6.998, 17.751], [4.735, 3.161, 18.12], [7.775, 3.608, 15.046], [3.138, 3.529, 12.951], [0.197, 4.889, 18.214], [6.633, 4.866, 16.156]]}, "structure_after_r2SCAN": {"cell_angstrom": [10.5, 10.5, 30.0], "elements": "O Si O O O O Si O O O Si O O O Si O O Si O Si O Si O O O Si O Si Si O Si Si O O O O Si O O O O O Si O O O O O Si Si Si Si O O O O O O O O Si O O Si Si Si O O Si O Si O Hf O O O Hf Hf Hf O O O Hf Hf O O O Hf Hf O O Hf O O O O Hf O O Hf Hf Hf O O O O O O Hf O Hf O O O O O Hf O Hf Hf O Hf O Hf O O O O O O Hf O Hf O O O O O Hf Hf O O O O O O Po Po Po O Po O O O O O In O O O O In O Po Po O O", "tags": "10101111011001011011101010001011110111000010000100101010010000010110110022222221112212211212111112211222112221112121212121212121221122121211121111111111111111111111111", "positions_angstrom": [[5.248, 5.329, 10.119], [9.276, 6.598, 9.028], [0.444, 9.856, 13.65], [2.996, 5.014, 5.31], [3.559, 10.424, 16.297], [9.366, 1.456, 13.269], [7.99, 6.214, 11.971], [5.913, 10.613, 15.142], [1.563, 6.036, 7.042], [8.566, 6.231, 10.438], [9.712, 0.242, 14.304], [9.256, 2.443, 7.595], [2.486, 1.594, 9.035], [5.272, 9.494, 12.358], [8.118, 1.306, 7.484], [9.916, 10.499, 11.102], [3.716, 6.652, 15.495], [5.619, 5.34, 8.582], [7.578, 1.139, 11.432], [3.568, 0.679, 9.952], [4.066, 5.258, 12.222], [3.418, 9.474, 7.565], [10.199, 0.949, 15.668], [8.483, 7.932, 8.509], [2.037, 3.054, 11.266], [4.455, 5.193, 6.013], [5.246, 6.572, 5.651], [1.819, 4.564, 6.378], [3.795, 9.968, 12.625], [4.248, 5.209, 7.671], [10.396, 1.388, 17.204], [0.662, 3.535, 10.516], [6.739, 5.216, 12.301], [1.538, 8.434, 16.619], [0.328, 7.123, 8.974], [0.484, 5.071, 11.017], [9.176, 1.329, 11.641], [9.193, 5.462, 12.874], [0.644, 3.569, 8.882], [4.739, 2.2, 7.728], [10.146, 8.079, 6.6], [4.772, 8.794, 6.989], [0.412, 4.516, 16.524], [6.522, 4.073, 8.062], [7.016, 1.912, 6.45], [3.622, 9.763, 9.167], [6.17, 6.789, 8.109], [5.065, 1.177, 10.241], [5.922, 2.996, 6.971], [5.887, 7.631, 6.736], [6.589, 1.762, 10.275], [8.675, 8.676, 7.084], [1.433, 5.41, 13.462], [8.685, 10.321, 7.132], [9.87, 2.644, 10.984], [0.257, 4.085, 6.275], [2.465, 3.141, 6.899], [7.748, 7.691, 12.461], [2.119, 8.528, 7.418], [7.323, 1.287, 8.899], [10.026, 3.853, 7.728], [3.101, 0.407, 6.832], [5.366, 3.873, 5.711], [5.552, 4.397, 11.465], [0.922, 7.451, 7.48], [4.422, 0.754, 15.21], [6.559, 3.325, 10.587], [9.201, 5.213, 8.129], [0.237, 5.795, 12.437], [2.955, 0.261, 11.406], [3.167, 1.871, 7.58], [7.318, 8.254, 6.246], [9.576, 2.868, 22.918], [8.222, 9.872, 24.379], [2.971, 6.368, 24.388], [8.221, 6.367, 24.38], [9.589, 6.367, 22.911], [6.92, 4.615, 24.018], [9.589, 9.869, 22.91], [9.375, 6.25, 20.734], [6.993, 6.837, 20.056], [0.447, 6.209, 15.843], [1.674, 8.117, 24.018], [6.926, 8.118, 24.01], [0.19, 8.075, 19.445], [8.163, 1.132, 22.428], [5.772, 2.87, 24.446], [4.146, 4.679, 19.76], [8.604, 8.193, 20.034], [2.913, 4.61, 22.437], [8.233, 4.18, 18.563], [1.667, 1.12, 24.026], [1.63, 5.88, 20.427], [6.548, 8.066, 15.496], [8.513, 8.172, 17.946], [5.442, 8.552, 17.667], [2.604, 9.737, 17.867], [0.519, 2.868, 24.448], [5.442, 4.616, 22.634], [5.591, 0.642, 19.88], [6.712, 2.97, 18.115], [4.337, 6.368, 22.916], [0.193, 4.615, 22.635], [5.781, 6.373, 24.438], [0.692, 2.163, 20.065], [0.355, 2.94, 17.297], [2.926, 8.12, 22.434], [5.441, 1.122, 22.634], [4.325, 2.869, 22.925], [2.035, 4.28, 16.099], [2.423, 1.303, 20.429], [4.281, 6.45, 20.832], [5.782, 9.866, 24.44], [8.445, 9.822, 14.653], [5.452, 8.12, 22.622], [3.642, 0.798, 18.884], [6.92, 1.121, 24.017], [6.039, 4.181, 19.87], [4.336, 9.87, 22.918], [5.392, 6.707, 16.517], [2.963, 2.871, 24.406], [1.889, 7.902, 20.523], [8.164, 4.609, 22.429], [7.813, 4.92, 20.348], [0.53, 6.372, 24.442], [1.805, 9.964, 20.377], [2.97, 9.871, 24.39], [4.164, 2.6, 20.764], [0.193, 1.122, 22.635], [2.912, 1.132, 22.439], [5.27, 7.886, 19.693], [4.863, 6.182, 18.378], [1.668, 4.615, 24.024], [8.213, 2.87, 24.397], [3.154, 8.144, 19.02], [0.204, 8.119, 22.625], [7.373, 2.61, 16.226], [8.177, 8.12, 22.424], [9.162, 1.367, 20.147], [0.565, 4.379, 19.8], [9.348, 9.973, 20.794], [0.529, 9.865, 24.441], [2.41, 3.784, 19.048], [6.812, 9.448, 19.732], [4.535, 9.701, 20.823], [2.749, 8.742, 12.892], [7.004, 9.702, 16.827], [2.997, 2.741, 17.137], [1.918, 7.27, 14.842], [9.333, 3.354, 20.789], [0.931, 9.215, 11.764], [9.634, 4.19, 15.523], [1.129, 0.534, 17.789], [3.678, 0.586, 13.784], [9.11, 1.119, 18.157], [0.23, 7.417, 12.371], [6.799, 9.034, 13.601], [6.033, 0.948, 17.917], [7.211, 1.881, 19.93], [4.932, 3.031, 12.33], [4.286, 2.357, 15.481], [10.386, 7.382, 17.52], [4.695, 3.617, 17.862], [7.771, 3.97, 14.869], [3.111, 3.7, 12.952], [0.18, 5.27, 18.023], [6.657, 5.255, 15.946]]}, "run_times": ["melt and quench of 2 cells with the learned potential PET-MAD, 64 runs (167 atoms): 2,156 to 4,934 s each on 4 vCPUs (AMD EPYC, Intel Xeon).", "r²SCAN relaxation, 125 runs (167 atoms): 555 to 2,486 s each on 16 vCPUs (AMD EPYC, Intel Xeon).", "HSE06 single point, 4 runs (167 atoms): 668 to 1,699 s each on 16 vCPUs (AMD EPYC, Intel Xeon)."]}